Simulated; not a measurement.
{"fragment": "Ti(C2H5)(CH3)Cl2", "formula": "TiC3H8Cl2", "face": "Al₃Ti(110)", "about": "Part of a network of reactions for the thermal atomic layer deposition of Al3Ti on itself. The slab was cut from the crystal at rev-vdW-DF2's lattice (a = 3.833, c = 8.610 Å), and is 8.1 Å thick, with its lowest 57% of atoms held and Al outermost. In rev-vdW-DF2 it had the lowest surface energy of 23 endings of 9 low-index faces that aren't polar, each in its smallest cell, at chemical potentials midway between those of the film's equilibria with its two neighbouring solids. In rev-vdW-DF2's tests of this slab with Cl, CO and an adatom, a finer k-mesh than the energies' moved an energy of adsorption by up to 0.03 eV (1.9%), a wider cell (where the site was the same) by 0.007 eV (0.5%), and more held layers by 0.07 eV (4.5%), where the percentages are of those energies' mean size.", "method": "Plane-wave PAW DFT. rev-vdW-DF2 made the structures and vibrations, from starts that learned potentials proposed, and r²SCAN+rVV10, optB88-vdW and RPBE are single points on those structures. optB88-vdW is close kin to rev-vdW-DF2, so their agreement shows little, and RPBE has no dispersion, so it binds large fragments too weakly. A star marks what is adsorbed. Each fragment is alone in its cell on a clean face, where a film that grows is crowded and rough. Energies are electronic, with no zero-point energy unless they say so. The slab is Al66Ti18, with its lowest 48 atoms held, in a cell of 1.40 nm² by 25 Å, with a dipole correction. Its k-mesh is 2×2 shifted for structures and 3×3 shifted for energies, which are extrapolated from a Gaussian smearing of 0.2 eV. Each energy had a search for lower electronic states. rev-vdW-DF2's also tested for a magnet, and the other methods have spin only where it found one. Free molecules and solids were relaxed in rev-vdW-DF2 too, in cells and meshes of their own, and each method has one cutoff for them and the slab. Atoms count as bonded within 1.22 times the sum of their covalent radii plus 0.1 Å, and hollows of different stacking aren't told apart. Wavenumbers are with the slab held still, so by the reduced mass the stretch of a bond to one of its atoms is too low, by up to about half where that atom is much the lighter.", "search": "The learned potential PET-MAD relaxed 112 starts, which were made by docking it at random sites. It then tried 96 changes to the lowest. Another learned potential relaxed 144 more starts. DFT relaxed 3 of the proposed structures.", "known_errors": ["Against 9 binding energies of H, O and small molecules on Ru, Rh and Ir, derived from measurements, the mean absolute error was 0.33 eV (29% of the mean size) in rev-vdW-DF2, 0.49 (43%) in r²SCAN+rVV10, 0.33 (29%) in optB88-vdW and 0.29 (25%) in RPBE. In rev-vdW-DF2, all of them were too strong. RPBE's error is mostly that of NH₃ and two alkanes, which it binds too weakly or not at all. In rev-vdW-DF2, 7 differences between them of over 0.2 eV (0.61 on average) were 25% off, and 100% had the right sign. So rev-vdW-DF2 missed our pass mark (0.2 eV and 25%, with differences under 50% off and 85% right in sign). Trends between faces are barely tested. No measured case had a halogen, a precursor or a large ligand, or was on Mo or a compound.", "In all 26 whole reactions that were checked against tabulated enthalpies (of metal halides, carbonyls and RuO₄), all four methods put the way from the gaseous precursor to the film too far uphill, by a mean 1.6 to 1.9 eV a molecule (47% to 57% of the mean size). Their spread doesn't show this error, and how it's shared among the steps is unknown.", "A random 75 early fragments were searched again, about three times as hard and from another seed. In rev-vdW-DF2 that found a state over 0.1 eV lower (3% of a mean formation energy) in 6 of them, by at most 0.8 eV. The larger ones among them had had about 50 to 65 starts on PET-MAD, where later ones have 112."], "first_starts_that_became_something_else_on_PET-MAD": {"Ti(C2H5)Cl2* + CH3*": 1, "Ti(C2H5)(CH3)Cl* + Cl*": 1, "Ti(CH3)Cl2* + C2H5*": 1}, "formation_energy_eV": {"reaction": "Ti(solid) + 3 CH4(g) + 2 HCl(g) → Ti(C2H5)(CH3)Cl2* + 3 H2(g)", "rev-vdW-DF2": -2.45, "r²SCAN+rVV10": -2.6, "optB88-vdW": -2.67, "RPBE": -0.66, "range": "2.01 eV, 96% of their mean size (0.22 eV without RPBE)", "signs": "agree"}, "in_rev-vdW-DF2": {"bonded": "Ti to 4 Al and 1 Ti; C to 1 Al (×2); Cl to 1 Al (×2)", "bonds_to_the_slab_Å": {"Ti1–Ti(s)": [2.71], "Ti1–Al(s)": [2.74, 2.75, 3.01, 3.02], "C2–Al(s)": [2.16], "C9–Al(s)": [2.15], "Cl13–Al(s)": [2.37], "Cl14–Al(s)": [2.37]}, "own_bonds_Å": {"Ti1–C2": 2.4, "Ti1–H3": 2.1, "C2–C5": 1.54, "Ti1–C9": 2.34, "Ti1–Cl13": 2.46, "Ti1–Cl14": 2.46}, "bader_charge_e": -1.74, "bader_charges_e": {"Ti1": 1.17, "C2": -0.64, "C5": 0.02, "C9": -0.71, "Cl13": -0.77, "Cl14": -0.77}, "work_function_eV": {"clean": 4.3, "with_it": 4.18}, "d_band_centre_of_the_bonded_atoms_when_clean_eV": 1.23, "largest_move_of_a_slab_atom_Å": 0.14, "poses_and_their_eV_above_it_on_the_structures_mesh": [["Ti to 4 Al and 1 Ti; C to 1 Al (×2); Cl to 1 Al (×2)", 0.0], ["Ti to 4 Al and 1 Ti; C to 1 Al (×2); Cl to 1 Al (×2)", 0.04], ["Ti to 4 Al and 1 Ti; C to 1 Al (×2); Cl to 1 Al (×2)", 0.12]], "structure_Å": "Ti1 0.00 0.00 1.45; C2 1.55 1.65 2.26; H3 1.02 0.99 3.00; H4 2.59 1.28 2.33; C5 1.45 3.08 2.81; H6 1.71 3.11 3.89; H7 0.45 3.51 2.69; H8 2.15 3.75 2.29; C9 -1.57 1.55 2.22; H10 -2.60 1.17 2.34; H11 -1.00 1.13 3.07; H12 -1.59 2.64 2.43; Cl13 -1.62 -1.62 2.34; Cl14 1.66 -1.60 2.32; Ti(s) 0.00 -0.16 -1.26; Al(s) 1.40 1.95 0.13; Al(s) -1.39 -2.29 0.08; Al(s) -1.39 1.95 0.11; Al(s) 1.39 -2.29 0.07"}, "run_times": ["a search for a fragment's poses with the learned potential PET-MAD (98 atoms): 1,459 s on 16 vCPUs (Intel Xeon).", "relaxations with a learned potential, and not DFT (98 atoms): 19 s on one shared H100.", "rev-vdW-DF2 relaxation of a slab, 4 runs (84 to 98 atoms): 22 to 330 s each on 16 vCPUs (AMD EPYC, Intel Xeon).", "rev-vdW-DF2 single point on a slab, with a search for lower electronic states, 3 runs (84 to 98 atoms): 16 to 228 s each on 16 vCPUs (AMD EPYC).", "r²SCAN+rVV10 single point on a slab, with a search for lower electronic states, 2 runs (84 to 98 atoms): 87 to 176 s each on 16 vCPUs (AMD EPYC, Intel Xeon).", "optB88-vdW single point on a slab, with a search for lower electronic states, 2 runs (84 to 98 atoms): 23 to 103 s each on 16 vCPUs (AMD EPYC, Intel Xeon).", "RPBE single point on a slab, with a search for lower electronic states, 2 runs (84 to 98 atoms): 21 to 92 s each on 16 vCPUs (AMD EPYC, Intel Xeon).", "rev-vdW-DF2 force constants of an adsorbate by finite differences in the DFT code, 3 runs (98 atoms): 404 to 588 s each on 16 vCPUs (AMD EPYC, Intel Xeon)."]}